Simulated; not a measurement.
{"formula": "V3P", "space_group": "I-4", "property": "orbital make-up of the electronic states", "method": {"name": "r²SCAN, with Löwdin's projections of the states", "program": "our DFT code", "known_error": "In our tests on 61 crystals, our DFT code and VASP agreed within 0.05 eV on a centre and 1 point on a share nine times in ten, but another choice of orbitals often changes a share by 10 to 60% of itself, and typically moves a centre by 0.1 eV, or by 0.3 for an early metal's d and 0.7 for a metal's p."}, "notes": ["Our DFT code projects the states on free atoms' orbitals, made orthogonal by Löwdin's method, and our own script averages over energy, so counts and shares are approximate.", "A shell's centre is the mean energy of the middle 80% of its filled states, over all its element's atoms, and its marks are the means around their 10% and 90% points. Its count includes its share of the bonds, so a formally empty shell has one too.", "Energies are from the Fermi level, and states are counted down to −17 eV. A shell may have gaps between its marks, so its centre is a mean and needn't be a level. Weight in a distant band can pull a mark far out, and the centre too.", "Densities of states are of both spins, and are converged to about 5%, except beside narrow peaks and in dips. Those at the Fermi level are averaged over about 0.1 eV, so beside a steep edge they take in its tail.", "The rest of the states lies in shells that aren't named, such as most elements' outer s, or in no orbital, as between the atoms. Most metals' empty p shells aren't projected on, so their neighbours' counts and shares take in part of that weight."], "structure": {"cell": {"a": 9.307, "c": 4.702}, "sites": [["V", "8g", 0.0127, 0.1454, 0.2393], ["V", "8g", 0.0813, 0.5935, 0.012], ["V", "8g", 0.1941, 0.7183, 0.4934], ["P", "8g", 0.0246, 0.21, 0.7386]], "relaxed_in": "r²SCAN", "starting_structure": "a calculated one from the Alexandria database"}, "values": {"filled_shells": {"V 3d": {"electrons_per_atom": 4.0, "centre_eV": -1.84, "lower_mark_eV": -4.8, "upper_mark_eV": -0.4}, "P 3p": {"electrons_per_atom": 3.8, "centre_eV": -5.09, "lower_mark_eV": -6.5, "upper_mark_eV": -3.1}}, "states_at_the_fermi_level_per_eV_per_atom": 0.71, "mean_states_per_eV_per_atom_in_ranges_from_the_fermi_level": {"−1.5 to 0 eV": 0.94, "−0.3 to 0 eV": 0.82, "0 to 0.3 eV": 0.73, "0 to 1.5 eV": 0.96}, "shares_at_the_fermi_level_percent": {"V 3d": 93, "P 3p": 2, "the rest": 5}, "states_at_the_fermi_level_per_eV_per_atom_of_its_element": {"V 3d": 0.87, "P 3p": 0.047}}, "ground_state": {"method": "r²SCAN", "program": "our DFT code", "energy_above_hull_meV_per_atom": 16, "magnetic_order": "none"}, "notes_on_the_results": {"notes": ["Within 1.5 eV of the Fermi level the density of states, per eV and atom and averaged over about 0.1 eV, is highest (1.51) at the upper end of that range. Within 1.5 eV of the Fermi level it is lowest (0.64) at +0.10 eV.", "The remaining notes are on the crystal's structure and ground state.", "The crystal lies 16 meV per atom above another structure of this formula, one from the Materials Project in space group P4_2/n."]}, "run_times": {"this_property": ["Our DFT code, r²SCAN single point with density of states (16 atoms, 9×9×9 k-mesh, 16×16×16 k-mesh for the density of states): 3.1 min on 16 vCPUs (Intel Xeon)."]}}